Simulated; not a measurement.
{"formula": "Li7PaSe6", "space_group": "R3", "property": "band gap", "method": {"name": "HSE06, without phonons or spin–orbit coupling, but for the values that name the coupling", "program": "dft", "known_error": "In our three tests on gaps that end in an empty f level, HSE06 without spin–orbit coupling lay 0 to 1.1 eV above the measured optical gap."}, "notes": ["HSE06's band edges were sought on its k-mesh, at points where the ground state's bands lie at or near their edges, and where its own levels pointed to a narrower gap. So a place that symmetry doesn't fix is usually taken from those bands, and is only rough.", "The change that spin–orbit coupling makes to the gap is from HSE06 made self-consistent with it.", "Coordinates of k are in the reciprocal axes of the conventional cell.", "The remaining notes are on the crystal's structure and ground state.", "Few compounds of Pa have been made, so a missing competing phase is likelier than usual."], "values": {"band_gap_eV": 2.92, "gap_type": "indirect", "valence_top_at": "near k = (0.18, −0.07, 0.67)", "conduction_bottom_at": "zone-boundary point k = (0, 0, 1.5)", "least_direct_gap_eV": 2.98, "least_direct_gap_at": "zone-boundary point k = (0, 0, 1.5)", "band_gap_with_spin_orbit_eV": 2.7, "gap_type_with_spin_orbit": "indirect, but nearly direct", "least_direct_gap_with_spin_orbit_eV": 2.71}, "structure": {"cell": {"a": 7.285, "c": 19.712}, "sites": [["Li", "3a", 0, 0, 0], ["Li", "9b", 0.0038, 0.7035, 0.5521], ["Li", "9b", 0.0078, 0.3637, 0.4571], ["Pa", "3a", 0, 0, 0.338], ["Se", "9b", 0.0279, 0.6757, 0.0861], ["Se", "9b", 0.034, 0.3405, 0.9232]], "relaxed_in": "r²SCAN", "starting_structure": "a calculated one from the Alexandria database"}, "ground_state": {"method": "r²SCAN", "program": "dft", "energy_above_hull_meV_per_atom": 19, "band_gap_eV": 1.97, "band_gap_with_spin_orbit_eV": 1.76, "magnetic_order": "none"}, "run_times": {"this_property": ["HSE06 single point with band energies, 2 runs (14 atoms, bands at 4 k-points): 62 s (16 k-points) and 2.3 min (50 k-points) on 16 vCPUs (Intel Xeon).", "HSE06+SOC single point with band energies (14 atoms, 16 k-points, bands at 4 k-points): 6.8 min on 16 vCPUs (Intel Xeon).", "Together these used 2.7 vCPU-hours."]}}